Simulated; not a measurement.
{"formula": "CuMgP4O12", "space_group": "C2/c", "property": "lattice thermal conductivity", "of": {"temperature_K": 300}, "method": {"name": "the phonons' Boltzmann equation with three-phonon, four-phonon and isotope scattering but none by spins, and wave-like tunnelling between branches, on forces from r²SCAN", "program": "The DFT code, and phono3py 4.13, with our own scripts for the force constants, the four-phonon rates and the isotopes' scattering", "known_error": "In our test of r²SCAN near 300 K on 44 crystals that are bonded in three dimensions, it lay typically 13% above single crystals' measured values and 50% above polycrystals', and one in ten was off by a factor of 2. None of those was a metal or a magnet, or held hydrogen. Our first tests had four-phonon rates from the quartic constants alone. With this record's method, on r²SCAN's or r²SCAN+rVV10's forces from the DFT code, 68 crystals' conductivities near 300 K lay a median of 12% above their measured values, and missed them by a factor of 1.3 on average. Most of those have no molecular ion."}, "notes": ["The crystal is taken as perfectly ordered, and any mixing of its elements on one kind of site, as in a solid solution, would usually lower the conductivity, and greatly if their masses differ widely.", "The conductivity is a mean over directions, for the perfect lattice as it is at 0 K, whether or not that survives to this temperature.", "The force constants were fitted to the forces in 70 randomly displaced supercells, with Born charges found by perturbation theory with PBEsol+U, on the crystal as relaxed in that, with a U of 7 eV on Cu.", "The forces are those of the ferromagnetic state that was calculated, at 0 K. Heat that the spins carry is left out, and so is their scattering of phonons. That scattering would lower the lattice's part, above all where the spins are disordered. In our test at 300 K, MnF₂, MnO and MnTe, and NiO and Fe₂O₃ with a U, came out at 0.7 to 1.4 times their measured conductivities, but Cr₂O₃ at 3.4 times.", "The strongest bonds set the cubic forces' share, which says little of a loosely held atom.", "The carriers' medians are weighted by the heat that each mode carries, and that of the free path needn't be the product of the other two. These medians follow whichever modes still carry the heat, so more scattering can raise them.", "Branches are counted from the lowest at each wavevector.", "The phonons' mesh has 150 wavevectors, and a listed mode's share of the heat is that of all its equivalent wavevectors together. The modes nearest Γ also stand for the longer waves that the mesh misses, so their shares, and those of the lowest frequencies, depend on the mesh. The four-phonon rates are sampled at random, so the lifetime and share of a mode that is scattered mostly that way can be far off.", "Tunnelling between branches is in the conductivity, and is left out of the shares of the heat and of the medians.", "An element's sites are numbered in the order in which the structure lists them.", "The heat capacity and the diffusivity too are the vibrations' alone.", "Wavevectors q are in the reciprocal axes of the conventional cell.", "The remaining notes are on the crystal's structure and ground state.", "r²SCAN can choose the wrong magnetic order, or give one to a crystal that really has none."], "caution": "The crystal's structure or ground state is in some doubt; see the notes after the results.", "values": {"conductivity_W_per_m_K": 2.4, "conductivity_by_axis_W_per_m_K": {"a": 2.2, "b": 2.4, "c": 2.4}, "isotopically_pure_conductivity_W_per_m_K": 2.4, "conductivity_in_100_nm_grains_W_per_m_K": 2.0, "conductivity_by_axis_within_one_100_nm_grain_W_per_m_K": {"a": 1.9, "b": 2.0, "c": 2.0}, "frequency_below_which_heat_is_carried_in_100_nm_grains_cm-1": {"50%": 68, "90%": 272}, "percent_of_heat_by_the_lowest_three_branches_in_100_nm_grains": 63, "lattice_thermal_diffusivity_mm2_per_s": 1.1, "isochoric_heat_capacity_MJ_per_m3_K": 2.25, "heat_carriers": {"median_free_path_nm": 18, "median_speed_km_per_s": 3.3, "median_lifetime_ps": 5.1, "percent_of_heat_capacity_that_carries_half_the_heat": 0.62}, "frequency_below_which_heat_is_carried_cm-1": {"50%": 60, "90%": 226}, "percent_of_heat_by_frequency_cm-1": {"0 to 50": 43, "50 to 100": 32, "100 to 150": 8, "150 to 200": 5, "200 to 250": 4, "250 to 300": 1, "300 to 350": 2, "350 to 400": 1, "over 400": 4}, "percent_of_heat_by_branch": {"1": 24, "2": 27, "3": 20, "4": 1, "5": 2, "6": 2, "7 to 108": 25}, "modes_that_carry_the_most_heat": [{"branch": 3, "at": "q = (0, 0, 1/5)", "equivalent_wavevectors": 2, "frequency_cm-1": 43, "speed_km_per_s": 5.4, "lifetime_ps": 15, "percent_of_heat": 4.8}, {"branch": 3, "at": "q = (0, 1/5, 0)", "equivalent_wavevectors": 2, "frequency_cm-1": 48, "speed_km_per_s": 5.8, "lifetime_ps": 11, "percent_of_heat": 4.3}, {"branch": 1, "at": "q = (0, 1/5, 0)", "equivalent_wavevectors": 2, "frequency_cm-1": 30, "speed_km_per_s": 3.7, "lifetime_ps": 21, "percent_of_heat": 3.4}, {"branch": 2, "at": "q = (0, 1/5, 1/5)", "equivalent_wavevectors": 4, "frequency_cm-1": 41, "speed_km_per_s": 3.5, "lifetime_ps": 13, "percent_of_heat": 3.3}, {"branch": 1, "at": "q = (0, 1/5, 1/5)", "equivalent_wavevectors": 4, "frequency_cm-1": 34, "speed_km_per_s": 3.0, "lifetime_ps": 18, "percent_of_heat": 3.2}, {"branch": 2, "at": "q = (1/3, 0, −1/5)", "equivalent_wavevectors": 2, "frequency_cm-1": 38, "speed_km_per_s": 3.7, "lifetime_ps": 16, "percent_of_heat": 3.2}, {"branch": 2, "at": "q = (1/3, 1/5, 0)", "equivalent_wavevectors": 4, "frequency_cm-1": 49, "speed_km_per_s": 3.9, "lifetime_ps": 8.8, "percent_of_heat": 2.9}, {"branch": 1, "at": "q = (0, 0, 1/5)", "equivalent_wavevectors": 2, "frequency_cm-1": 27, "speed_km_per_s": 3.8, "lifetime_ps": 16, "percent_of_heat": 2.5}], "heat_capacity_weighted_anharmonic_linewidth_percent_of_frequency": 2.2, "cubic_forces_at_classical_thermal_displacements_percent_of_harmonic": 13, "four_phonon_percent_of_heat_carrying_phonons_scattering": 18, "tunnelling_percent_of_conductivity": 20}, "structure": {"cell": {"a": 11.575, "b": 8.355, "c": 9.914, "beta": 119.07}, "sites": [["Cu", "4c", 0.25, 0.25, 0], ["Mg", "4e", 0, 0.5464, 0.25], ["P", "8f", 0.0103, 0.238, 0.4787], ["P", "8f", 0.1959, 0.0107, 0.7078], ["O", "8f", 0.037, 0.3767, 0.4076], ["O", "8f", 0.054, 0.2648, 0.9216], ["O", "8f", 0.0734, 0.1086, 0.1515], ["O", "8f", 0.1461, 0.1457, 0.5774], ["O", "8f", 0.1935, 0.4264, 0.7993], ["O", "8f", 0.2193, 0.0772, 0.8572]], "relaxed_in": "r²SCAN", "starting_structure": "a calculated one from the Materials Project"}, "ground_state": {"method": "r²SCAN", "program": "dft", "energy_above_hull_meV_per_atom": 4, "magnetic_order": "ferromagnetic", "kind_of_order_is_decided_in_this_method": false}, "notes_on_the_results": {"notes": ["The isotopes' scattering is by Tamura's formula, with each atom's density of modes from our own sum over 9,259 wavevectors, in place of phono3py's widths.", "The four-phonon rates are our own sum of the golden rule. Beside the quartic constants, their amplitude has the cubic ones in second order, which cancel much of the quartic term where stiff bonds swing.", "Resonances, which the three-phonon rates already count, are subtracted from the four-phonon ones, and a rate that then falls below zero is set to zero.", "The conductivity along a may not be converged, since the mesh of phonons has no more wavevectors along a than the coarser one that checks it.", "The conductivity would be 20% higher without four-phonon scattering, and unchanged in the relaxation-time approximation.", "Our own correction for the longest sound waves, which phono3py's mesh samples poorly, gives 15% of the conductivity.", "The grains' walls are taken to scatter every phonon. The conductivity in grains includes 0.47 W/(m K) of tunnelling, which was calculated again with the walls' scattering added to the modes' widths. The values by axis within one grain include tunnelling.", "Tunnelling isn't calculated again for the mean values without four-phonon scattering and with one isotope of each element, but is held at 0.47 W/(m K).", "By the fitted force constants, the lowest optical mode at Γ is 86 cm⁻¹, with 94% of its kinetic energy on O (40% on O3 and 28% on O4); and the lowest mode of the waves that double the cell, at the zone-boundary point q = (1, 0, 0), is 57 cm⁻¹, with 82% of its kinetic energy on O (32% on O3 and 22% on O4) and 10% on Cu. A mode can be low because its atoms are heavy, so these shares needn't show which atom is held most loosely.", "A separate calculation of its harmonic spectrum, by frozen waves, found no imaginary mode at its own wavevectors.", "The remaining notes are on the crystal's structure and ground state.", "The magnetic order is undecided, since the lowest states are too close to rank with confidence.", "Without a U, the gap in r²SCAN of a compound with moments on an open d shell can be several times too narrow."]}, "run_times": {"this_property": ["Drawing of randomly displaced supercells: 4 s on 4 vCPUs (AMD EPYC).", "r²SCAN single point, 74 runs (spin-polarised): from 20 s (108 atoms, 4 k-points) to 2.6 min (180 atoms, 12 k-points) on 16 vCPUs (AMD EPYC), summing to 69 min.", "PBEsol+U single point, 3 runs (36 atoms, spin-polarised): from 12 s (36 k-points) to 27 s (100 k-points) on 16 vCPUs (AMD EPYC), summing to 52 s.", "PBEsol+U search for the lowest filling of the orbitals (36 atoms, 9 k-points, spin-polarised, light settings): 2.4 min on 4 vCPUs (AMD EPYC).", "PBEsol+U relaxation (36 atoms, 36 k-points, spin-polarised, 7 steps): 28 s on 16 vCPUs (AMD EPYC).", "PBEsol+U single point with band energies, 2 runs (36 atoms, 100 k-points, spin-polarised): 34 s (bands at 23 k-points) and 42 s (bands at 74 k-points) on 16 vCPUs (AMD EPYC).", "PBEsol+U DFPT permittivity and Born charges with their ground state (36 atoms, 45 k-points, further k-points of its own for the field's response, spin-polarised): 1.8 min on 16 vCPUs (AMD EPYC).", "phono3py and our own script, phonon Boltzmann transport with three-phonon scattering and randomly sampled four-phonon processes, after a fit of force constants to given forces (36 atoms, 150 three-phonon q-points): 21 min on 16 vCPUs (AMD EPYC).", "Together these used 25 vCPU-hours."]}}